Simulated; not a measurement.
{"formula": "Mg2TaN3", "space_group": "C2/m", "property": "point defect", "of": {"defect": "Ti on Ta's site"}, "method": {"name": "HSE06 supercell at one k-point, with the atoms held where r²SCAN left them after a search in PBEsol, and corrected for its size", "program": "VASP 6.6.1, with our DFT code for the band gap and the permittivities, and pydefect 0.10.1 for the correction", "known_error": "Only two deep acceptors' levels were checked, which were 0.06 and 0.13 eV deeper than measured."}, "notes": ["Charges from +1 to −1 were calculated, in a supercell of 96 atoms whose images lie 10.7 Å apart. There, at one mean-value k-point, away from Γ, VASP relaxed nine defect structures with PBEsol, and then, with r²SCAN, the best at each charge that the defect held. A relaxation stops, often at its first step in the second functional, once it is predicted to gain under 4 meV more in the first or 8 meV in the second, and that gain is counted. One that runs out of steps may have up to 50 meV left. The size correction (after Kumagai and Oba) uses a static permittivity of 22 to 81 by axis.", "Where Ti has a partly filled d or f shell, its levels are less sure, since its structures and spins come from semilocal functionals, and a hybrid too can misplace such a shell.", "Only the nearest neighbours are listed, so longer bonds may be left out.", "A shallow level's depth isn't the hybrid's own, since the model takes its mass and permittivity from the study in r²SCAN.", "The remaining notes are on the crystal's structure and ground state.", "The gap in r²SCAN is typically 20 to 30% too narrow, by our tests."], "caution": "Some of these results are doubtful; see the notes after them.", "values": {"host_band_gap_eV": 2.13, "stable_charges": [0, -1], "transition_levels": [{"charges": "0/-1", "above_valence_band_eV": 0.0, "below_conduction_band_eV": 2.13, "kind": "shallow acceptor"}]}, "structure": {"cell": {"a": 5.35, "b": 9.251, "c": 5.351, "beta": 109.64}, "sites": [["Mg", "2a", 0, 0, 0], ["Mg", "2d", 0, 0.5, 0.5], ["Mg", "4g", 0, 0.3372, 0], ["Ta", "4h", 0, 0.168, 0.5], ["N", "4i", 0.2308, 0, 0.7377], ["N", "8j", 0.2479, 0.1743, 0.2672]], "relaxed_in": "r²SCAN", "starting_structure": "a guess, made by putting other elements into another crystal's structure, and relaxing or resizing it with learned potentials"}, "ground_state": {"method": "r²SCAN", "program": "our DFT code", "energy_above_hull_meV_per_atom": 0, "magnetic_order": "none"}, "notes_on_the_results": {"notes": ["VASP then ran HSE06 on two of the defect's structures and on the perfect cell, with the atoms held. Those are the states that were stable in r²SCAN or might become so, with any other spin that lay lowest in PBEsol but that neither of the two could hold, and the hybrid hasn't tested any other charge. The valence-band top is the perfect cell's highest level, moved by r²SCAN's step from its k-point to the true top, and the gap of 2.1 eV is HSE06's by our DFT code. These values leave out spin–orbit coupling, which narrows the ground state's gap by 0.03 eV.", "As the Fermi level rises through the gap, the defect's charge goes from 0 to −1. (0/−1) is shallow: no deeper state of its hole was found, and a hydrogen-like model with a calculated band mass of 0.66 free-electron masses binds it by under 0.01 eV. No positive state was found to be stable in the gap.", "Counting from the valence-band top, the study from r²SCAN's energies, in the same gap, has (0/−1) shallow, under 0.01 eV from the valence-band top by a hydrogen-like model.", "At a charge of −1, it has 6 N at 2.08 to 2.13 Å, where Ta had 6 N at 2.09 to 2.12 Å.", "In HSE06 some of the charge is in a band at a charge of 0, so that state is left out.", "These further numbers aren't settled. A state at a charge of 0 isn't counted, since some of the charge is in a band. If it is counted, then by HSE06's own states, at 0 and −1, (0/−1) lies 0.07 eV above the valence-band top. The energy of so spread a hole depends on the cell. At its one k-point, the perfect crystal's highest filled level lies 0.13 eV below the valence-band top, and the hole gains up to 0.13 eV by exchange with itself."]}, "run_times": {"this_property": ["Our DFT code, r²SCAN single point (12 atoms, 84 k-points): 6 s on 4 vCPUs (AMD EPYC).", "Our DFT code, HSE06 single point with band energies (12 atoms, 84 k-points, bands at 2 k-points): 51 s on 16 vCPUs (AMD EPYC).", "Our DFT code, r²SCAN single point with band energies (12 atoms, 180 k-points, bands at 4 k-points): 6 s on 4 vCPUs (AMD EPYC).", "Our DFT code, r²SCAN DFPT Γ-point phonons, permittivity and Born charges with their ground state (12 atoms, 5×5×5 k-mesh, further k-points of its own for the field's response): 26 s on 16 vCPUs (AMD EPYC).", "pydefect, finite-size charge corrections, 11 runs: 2 to 4 s each on 4 vCPUs (AMD EPYC), summing to 32 s.", "Its runs, timed or not, include those on the perfect crystal, and the semilocal search for the defect's structures."]}}